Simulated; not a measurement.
{"formula": "RbGaBr3", "space_group": "P2_1/c", "property": "electric field gradients and quadrupole couplings", "method": {"name": "r²SCAN+rVV10", "program": "dft", "known_error": "In our tests on 74 crystals, 83 quadrupole couplings of various elements lay typically 10% from the measured ones, and within 25% four times in five, though small ones can be far off."}, "notes": ["The gradients are for atoms at rest. Vzz is the tensor's principal value of largest size. A coupling is the size of eQVzz/h, for the isotope's tabulated quadrupole moment Q (Stone, IAEA, INDC(NDS)-0833, 2021). A site's number counts its element's sites in the structure's order.", "The remaining notes are on the crystal's structure and ground state.", "The gap of a halide in r²SCAN+rVV10 is typically 25 to 35% too narrow, by our tests."], "caution": "Some of these results are doubtful; see the notes after them.", "values": {"sites": {"Rb": {"Vzz_1e21_V_per_m2": -2.04, "asymmetry": 0.89, "isotope": "87Rb", "quadrupole_coupling_size_MHz": 6.59, "highest_NQR_line_MHz": 3.71}, "Ga": {"Vzz_1e21_V_per_m2": -9.02, "asymmetry": 0.26, "isotope": "69Ga", "quadrupole_coupling_size_MHz": 37.3, "highest_NQR_line_MHz": 18.9}, "Br1": {"Vzz_1e21_V_per_m2": 29.1, "asymmetry": 0.1, "Vzz_axis": "towards a neighbouring Ga", "isotope": "79Br", "quadrupole_coupling_size_MHz": 218, "highest_NQR_line_MHz": 109}, "Br2": {"Vzz_1e21_V_per_m2": 30.5, "asymmetry": 0.13, "Vzz_axis": "towards a neighbouring Ga", "isotope": "79Br", "quadrupole_coupling_size_MHz": 228, "highest_NQR_line_MHz": 114}, "Br3": {"Vzz_1e21_V_per_m2": 30.8, "asymmetry": 0.13, "Vzz_axis": "towards a neighbouring Ga", "isotope": "79Br", "quadrupole_coupling_size_MHz": 230, "highest_NQR_line_MHz": 115}}}, "structure": {"cell": {"a": 7.347, "b": 8.823, "c": 12.738, "beta": 122.46}, "sites": [["Rb", "4e", 0.1907, 0.1262, 0.246], ["Ga", "4e", 0.1258, 0.5972, 0.0603], ["Br", "4e", 0.0664, 0.184, 0.9349], ["Br", "4e", 0.3178, 0.6894, 0.9703], ["Br", "4e", 0.372, 0.5184, 0.2693]], "relaxed_in": "r²SCAN+rVV10", "starting_structure": "a calculated one from the Alexandria database"}, "ground_state": {"method": "r²SCAN+rVV10", "program": "dft", "energy_above_hull_meV_per_atom": 0, "magnetic_order": "none"}, "notes_on_the_results": {"notes": ["By Löwdin's projections, Br1's p orbital along the axis of Vzz holds 1.62 electrons, and the two across it 1.92 each on average; Br2's p orbital along the axis of Vzz holds 1.60 electrons, and the two across it 1.91 each on average; Br3's p orbital along the axis of Vzz holds 1.59 electrons, and the two across it 1.91 each on average. These counts move charge from anions to cations, so they compare only between sites with like neighbours, and to about 0.03 electron. In our tests such counts followed large changes of a gradient, but not always those of about 10%.", "Where the asymmetry is near 1, Vzz's sign and axis say little.", "The remaining notes are on the crystal's structure and ground state.", "Learned potentials relaxed some other structures of this formula and put them higher, and DFT didn't calculate them, so one may still be lower."]}, "run_times": {"this_property": ["r²SCAN+rVV10 single point with electric field gradients (20 atoms, 60 k-points): 12 s on 16 vCPUs (Intel Xeon).", "r²SCAN+rVV10 single point (20 atoms, 60 k-points): 16 s on 16 vCPUs (AMD EPYC).", "Together these used 7.5 vCPU-minutes."]}}